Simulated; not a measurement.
{"step": "SiBr* + H* → HBr* + Si*", "face": "Mo₃Si(110)", "about": "Part of a network of reactions for the thermal atomic layer deposition of Mo3Si on itself. The slab was cut from the crystal at rev-vdW-DF2's lattice (a = 4.891 Å), and is 6.7 Å thick, with its lowest 44% of atoms held and Si outermost. In rev-vdW-DF2 it had the lowest surface energy of 15 endings of 5 low-index faces that aren't polar, each in its smallest cell, at chemical potentials midway between those of the film's equilibria with its two neighbouring solids. In rev-vdW-DF2's tests of this slab with Cl, CO and an adatom, a finer k-mesh than the energies' moved an energy of adsorption by up to 0.008 eV (0.5%), a wider cell (where the site was the same) by 0.005 eV (0.3%), and more held layers by 0.05 eV (3.1%), where the percentages are of those energies' mean size.", "method": "Plane-wave PAW DFT in our DFT code. rev-vdW-DF2 made the structures and vibrations, from starts that learned potentials proposed, and r²SCAN+rVV10, optB88-vdW and RPBE are single points on those structures. optB88-vdW is close kin to rev-vdW-DF2, so their agreement shows little, and RPBE has no dispersion, so it binds large fragments too weakly. A star marks what is adsorbed. Each fragment is alone in its cell on a clean face, where a film that grows is crowded and rough. Energies are electronic, with no zero-point energy unless they say so. The slab is Mo48Si24, with its lowest 32 atoms held, in a cell of 1.35 nm² by 22.5 Å, with a dipole correction. Its k-mesh is 2×2 shifted for structures and 3×3 shifted for energies, which are extrapolated from a Gaussian smearing of 0.2 eV. Each energy had a search for lower electronic states. rev-vdW-DF2's also tested for a magnet, and the other methods have spin only where it found one. Reactants and products are each at their lowest found, and apart, from runs that aren't among those timed here.", "search": "The learned potential PET-MAD began 36 scans and 80 guesses with the bonds half made, and refined the lowest.", "known_errors": ["Against 9 binding energies of H, O and small molecules on Ru, Rh and Ir, derived from measurements, the mean absolute error was 0.33 eV (29% of the mean size) in rev-vdW-DF2, 0.49 (43%) in r²SCAN+rVV10, 0.33 (29%) in optB88-vdW and 0.29 (25%) in RPBE. In rev-vdW-DF2, all of them were too strong. RPBE's error is mostly that of NH₃ and two alkanes, which it binds too weakly or not at all. In rev-vdW-DF2, 7 differences between them of over 0.2 eV (0.61 on average) were 25% off, and 100% had the right sign. So rev-vdW-DF2 missed our pass mark (0.2 eV and 25%, with differences under 50% off and 85% right in sign). Trends between faces are barely tested. No measured case had a halogen, a precursor or a large ligand, or was on Mo or a compound.", "A random 162 steps were searched again on PET-MAD alone, about three times as hard and from another seed. In rev-vdW-DF2 its top was over 0.1 eV lower (about 14% of a typical barrier) in 24, and that much higher in 11. Only 10 of the lower ones were converged saddles that lead to the products, and those were at most 0.5 eV lower.", "As a test of the program alone, VASP made r²SCAN+rVV10 single points on the same structures for 1099 steps of smaller fragments without spin. Its barriers differed from our DFT code's by a mean 0.004 eV (0.6% of their mean size), and by at most 0.03."], "outcome": "Its barrier is unknown, which doesn't show that the step is slow. The search with the potential found no path from these reactants to these products.", "reaction_energy_eV": {"rev-vdW-DF2": 0.71, "r²SCAN+rVV10": 0.82, "optB88-vdW": 0.74, "RPBE": 0.88, "range": "0.17 eV, 22% of their mean size (0.11 eV without RPBE)", "signs": "agree"}, "run_times": ["a search for a fragment's poses with the learned potential PET-MAD (74 atoms): 130 s on 16 vCPUs (AMD EPYC).", "a search for a step's saddles with the learned potential PET-MAD (75 atoms): 2,937 s on 16 vCPUs (AMD EPYC)."]}